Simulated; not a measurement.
{"formula": "SbAs3", "space_group": "Pmm2", "property": "optical response and colour of a metal", "method": {"name": "r²SCAN", "program": "dft", "known_error": "In our tests on 21 metals, its reflectance near 633 nm missed the measured one by 4 percentage points in the median, but by 19 to 28 in copper, TiN and AuAl₂, and in an earlier test by 38 in VN."}, "notes": ["The spectrum is that of independent particles, without local fields or spin–orbit coupling. The free electrons' damping isn't calculated, but taken as 0.1 eV. The transitions between bands are smeared by 0.1 eV, and their lifetimes, which would smooth peaks and dips, are left out.", "The lowest plasmon is taken as the first energy at which ε₁ rises through zero with an ε₂ under 2, or under 5 if that zero is sharp. The strongest peak of energy loss can lie far higher. Over 8 eV ε₁ often grazes zero, so the plasmon can be many eV wide, and another zero could have counted. Its energy hasn't been tested against measurement."], "structure": {"cell": {"a": 3.829, "b": 5.694, "c": 4.47}, "sites": [["Sb", "1a", 0, 0, 0], ["As", "1b", 0, 0.5, 0.1276], ["As", "1c", 0.5, 0, 0.5926], ["As", "1d", 0.5, 0.5, 0.4913]], "relaxed_in": "r²SCAN", "starting_structure": "a calculated one from the Alexandria database"}, "values": {"unscreened_plasma_energy_of_free_electrons_eV": 2.41, "least_unscreened_plasma_energy_over_polarisations_eV": 1.47, "polarisation_of_plasmon_and_onset": "along b", "lowest_plasmon_eV": 17.66, "interband_onset_eV": null, "reflectance_percent": {"450 nm": 64, "550 nm": 62, "633 nm": 60, "650 nm": 60}, "permittivity_at_633_nm": {"ε1": 4.7, "ε2": 25}, "interband_ε2": {"0.5 eV": 80, "0.75 eV": 53, "1 eV": 41, "1.25 eV": 36, "1.5 eV": 33, "2 eV": 25, "3 eV": 25, "5 eV": 8.0}, "colour_CIELAB": {"L*": 83, "a*": 0, "b*": -2, "C*": 2}, "sunlight_absorbed_by_an_opaque_piece_percent": 40, "daylight_through_a_10_nm_film_percent": 13, "width_of_hyperbolic_range_eV": 0.04, "absorption_of_a_small_sphere_in_water_um2_per_um3": {"400 to 700 nm": 6.9, "700 to 1350 nm": 2.5}, "mean_interband_ε2_from_800_to_2500_nm": 46}, "ground_state": {"method": "r²SCAN", "program": "dft", "energy_above_hull_meV_per_atom": null, "magnetic_order": "none"}, "notes_on_the_results": {"notes": ["A reflectance is a flat surface's at normal incidence, and the colour is that of its mirror reflection in daylight. They and ε are means over polarisations. The film is free-standing, and the sunlight is AM1.5G. The sphere is far smaller than the wavelength, and a value for a range is a mean over photon energy.", "The crystal is so anisotropic that the film is calculated from the whole tensor of ε, and not from its mean. The film's value is the daylight that passes through flat grains which are much wider than the wavelength, averaged over all their orientations, for unpolarised light that falls face on. A single crystal 10 nm thick would pass 10 to 16%, depending on its orientation. A film whose grains are far smaller than its thickness would pass 14%, by Bruggeman's effective medium. We haven't tested either model of the grains against a measured film, and grains of a size between them can give a value outside both.", "The free electrons' plasma energy is 2.41 eV (1.5 along a, 3.5 along b and 1.7 along c). The plasmon is given for light polarised along b, where the crystal conducts best. That polarisation's ε₁ first rises through zero at 0.19 eV, but with an ε₂ of 381 that is too damped to count as a plasmon. The lowest zero that is sharp, or has little loss, is the plasmon at 17.66 eV.", "For light polarised along b, the ε₂ of the transitions between bands is already over 1 at 0.3 eV, the lowest energy that is looked at, so no onset is given. A clear window, in which it stays under 1 just above the plasmon, is looked for only where the plasmon lies under 5 eV.", "At 633 nm, by axis, ε is 24 + 26i along a, −30 + 32i along b and 20 + 17i along c. Depending on the polarisation, it reflects 54% along a, 79% along b and 48% along c, a contrast of 31 points.", "The absorption of a small sphere of it in water has no strong, clear peak between 0.5 and 5 eV, but rises to 88 μm² per μm³ by 5 eV. The sphere's plasmon needs ε₁ near −3.5 and a small ε₂.", "From 0.41 eV to 3.10 eV, ε₁ is negative for one polarisation and positive for another. But to count as hyperbolic it has to be larger in size than ε₂ in both, and no such range is 0.05 eV wide. Within that stretch it comes nearest at 2.05 eV, where ε is 22 + 28i along a, −31 + 30i along b and 19 + 19i along c."]}, "run_times": {"this_property": ["r²SCAN single point with independent-particle optics (4 atoms, 630 k-points, 315-point k-mesh for the optics, 58 bands, k·p interpolation between the k-points): 80 s on 4 vCPUs (Intel Xeon)."]}}